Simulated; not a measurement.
{"formula": "CaGeO3", "space_group": "I4_1/a", "property": "point defect", "of": {"defect": "N on O's site", "site": ["O", "16f", 0.1391, 0.4739, 0.5563]}, "method": {"name": "HSE06 supercell at one k-point, with the atoms held where r²SCAN left them after a search in PBEsol, and corrected for its size", "program": "VASP 6.6.1, with our DFT code for the band gap and the permittivities, and pydefect 0.10.1 for the correction"}, "notes": ["Only the nearest neighbours are listed, so longer bonds may be left out.", "The remaining notes are on the crystal's structure and ground state.", "The measured crystal that matches it was made under high pressure, and may be only metastable at normal pressure.", "The gap in r²SCAN is typically 20 to 30% too narrow, by our tests."], "caution": "Some of these results are doubtful; see the notes after them.", "values": {"host_band_gap_eV": 4.58, "stable_charges": [0, -1], "further_charges_may_be_stable": true, "transition_levels": [{"charges": "0/-1", "above_valence_band_eV": 2.19, "below_conduction_band_eV": 2.38}]}, "structure": {"origin_choice": 2, "cell": {"a": 12.519, "c": 12.363}, "sites": [["Ca", "8c", 0, 0, 0], ["Ca", "8e", 0, 0.25, 0.373], ["Ca", "16f", 0.1244, 0.0034, 0.2473], ["Ge", "4a", 0, 0.25, 0.125], ["Ge", "4b", 0, 0.25, 0.625], ["Ge", "8d", 0, 0, 0.5], ["Ge", "16f", 0.1266, 0.0148, 0.7429], ["O", "16f", 0.0305, 0.0666, 0.8292], ["O", "16f", 0.0406, 0.1468, 0.5346], ["O", "16f", 0.0423, 0.4569, 0.3606], ["O", "16f", 0.0677, 0.3332, 0.0331], ["O", "16f", 0.1391, 0.4739, 0.5563], ["O", "16f", 0.1717, 0.0384, 0.0503]], "relaxed_in": "r²SCAN", "starting_structure": "a measured one from the Crystallography Open Database"}, "ground_state": {"method": "r²SCAN", "program": "our DFT code", "energy_above_hull_meV_per_atom": 0, "magnetic_order": "none"}, "notes_on_the_results": {"notes": ["Charges from +1 to −1 were calculated, in a supercell of 80 atoms whose images lie 10.8 Å apart. There, at one mean-value k-point, away from Γ, VASP relaxed eleven defect structures with PBEsol, and then, with r²SCAN, the best at each charge that the defect held. A relaxation stops, often at its first step in the second functional, once it is predicted to gain under 4 meV more in the first or 8 meV in the second, and that gain is counted. One that runs out of steps may have up to 50 meV left. The size correction (after Kumagai and Oba) uses a static permittivity of 10.0 to 10.4 by axis. Of three sites it is on the one that is lowest at a charge of −1, by 0.05 and 1.36 eV in PBEsol. Its other charges were started only there, and on another site its levels may differ. Of the six sites that O has, only three were calculated.", "VASP then ran HSE06 on three of the defect's structures and on the perfect cell, with the atoms held. Those are the states that were stable in r²SCAN or might become so, and the hybrid hasn't tested any other charge. The valence-band top is the perfect cell's highest level, moved by r²SCAN's step from its k-point to the true top, and the gap of 4.6 eV is HSE06's by our DFT code.", "The study in r²SCAN has these doubts. At a charge of +1, but for the move of the valence-band top to HSE06's, holes are bound hardly more deeply than in the perfect crystal, if at all, and may lie on the host. So that charge isn't counted. Whether a charge more positive than 0 is stable isn't known, since that turns on an energy that this method can't give. The hybrid ran only on its structures, so a level beside a charge of +1 isn't settled here either.", "As the Fermi level rises through the gap, the defect's charge goes from 0 to −1. (0/−1) lies 2.19 eV above the valence-band top and 2.38 eV below the conduction-band bottom. No positive state was found to be stable in the gap (though the crossing (+1/0) lies only 0.29 eV inside the valence band).", "Counting from the valence-band top, the study from r²SCAN's energies, in the same gap, has (+1/0) at 0.23 eV; (0/−1) at 2.25 eV. Not all of that study's levels are settled.", "At a charge of −1, it has 2 Ge at 1.80 to 1.84 Å and 2 Ca at 2.37 to 2.40 Å, where O had 2 Ge at 1.82 to 1.90 Å and 2 Ca at 2.47 Å. At a charge of 0, with one unpaired electron and 77% of the atoms' spin on one N, it has 2 Ge at 1.87 to 1.93 Å and 2 Ca at 2.47 to 2.59 Å, where O had 2 Ge at 1.82 to 1.90 Å and 2 Ca at 2.47 Å.", "At a charge of +1, HSE06 leaves a force of 1.1 eV/Å, net of any in the perfect cell, on an atom of a localised state that misses being stable by 0.29 eV, so that state might gain up to some tenths of an eV by relaxing.", "HSE06 often makes so wide a gap too narrow, by a few tenths of an eV or, in the widest, by over 2 eV, so levels may lie further from one edge or both than is given, and one just inside the true gap may be missed."], "on_the_method": {"known_error": "Only two deep acceptors' levels were checked, which were 0.06 and 0.13 eV deeper than measured."}}, "run_times": {"this_property": ["Our DFT code, r²SCAN single point (80 atoms, 16 k-points): 16 s on 16 vCPUs (AMD EPYC).", "Our DFT code, HSE06 single point (80 atoms, 4 k-points): 3.2 min on 32 vCPUs (AMD EPYC).", "Our DFT code, r²SCAN single point with band energies (80 atoms, 3×3×3 k-mesh, bands at 4 k-points): 24 s on 16 vCPUs (AMD EPYC).", "Our DFT code, r²SCAN DFPT Γ-point phonons, permittivity and Born charges with their ground state (80 atoms, 16 k-points, further k-points of its own for the field's response): 5.7 min on 16 vCPUs (AMD EPYC).", "pydefect, finite-size charge corrections, 12 runs: 2 to 3 s each on 4 vCPUs, summing to 25 s.", "Its runs, timed or not, include those on the perfect crystal, and the semilocal search for the defect's structures."]}}